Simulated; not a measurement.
{"property": "adsorption energy", "adsorbate": "AlMe3", "adsorbate_name": "trimethylaluminium", "adsorbate_formula": "C3H9Al", "surface": "bare W(110)", "series": ["Adsorption of the methylaluminium chlorides on bare W(110), changing the number of Cl", "Adsorption of compounds of Al on bare W(110), changing the ligands", "Adsorption of the compounds MMe3 on bare W(110), changing the central atom M", "Adsorption of AlMe3 on the close-packed faces of bare metals, changing the metal", "Adsorption of AlMe3 on the metals, nitrides and oxides that meet in selective deposition, changing the surface"], "definition": "The energy of the slab with one adsorbate, less those of the relaxed clean slab and the free adsorbate, so that a negative one means binding. It has no zero-point, thermal or spin–orbit term.", "method": "Plane-wave PAW DFT, with a dipole correction and Gaussian smearing of 0.2 eV, extrapolated to none. r²SCAN+rVV10 relaxed the slabs at a cutoff of 570 eV with a Γ-centred 3×3 mesh. rev-vdW-DF2 and vdW-DF2 each relaxed the lowest structure and its references again, with no search of its own (so a looser form may be lower in it) and with the slab scaled to its own lattice, at 510 eV (570 for vdW-DF2). The free adsorbate is in a box, at Γ with 0.01 eV of smearing, relaxed from a conformer that the learned potential OrbMol chose. The DFT code's cutoffs are the middle of a smooth edge, and its single points have its search for lower electronic states. The slab's runs have no spin.", "slab": "The slab was cut from the bulk crystal, with 4 atomic layers. The lowest 2 are held at the bulk's places. Its cell has 64 W, and one adsorbate on one side, which is 0.88 per nm².", "search": "The learned potential PET-MAD with D3 and another learned potential proposed poses from 240 starts and 64 further moves. DFT took a few steps in 11 trials, and went on to relax 6. The search was for the whole molecule, and didn't look for its reactions, whose products may lie much lower. Starts were put in contact, so a barrier may lie between the gas and a structure here.", "known_errors": "Against 16 measured energies of NH₃ and small organic molecules on Cu, Ag, Au and Pt, r²SCAN+rVV10 failed our check. It missed them by 0.22 eV on average (31% of their mean), always binding too strongly, and changes between like cases by 0.22 eV (42%). The other methods' errors in the energies were 11% in rev-vdW-DF2, 34% in vdW-DF2 and 55% in RPBE (4 cases). None of those adsorbates had Al. Against the RPA on its own structures, on Cu, Ru, Mo and TiN, r²SCAN+rVV10 bound molecules more strongly by 0.42 eV on average (44%, in 38 cases), and atoms and radicals by 0.45 eV (12%, in 17). rev-vdW-DF2 did so by 21% and 13%. In 70 random cases, two searches that were at least as thorough as this one differed by over 0.05 eV in five (by up to 1.2 eV, or about 50%), and in a sixth only one of them found a minimum with the molecule whole. So a lower structure is missed in a few per cent or more. In 25 cases, 1.3 to 2 times the area moved the energy by 0.02 eV on average (1%), and 0.19 at most. On ten metallic faces two more held layers moved CO's and O's energies by 0.06 eV on average (2%), and by 0.13 at most.", "notes": ["The energies count from a single molecule, but its vapour can be largely dimers or larger clusters, from which it would bind less strongly."], "adsorption_energy_eV": {"r²SCAN+rVV10": -2.25, "rev-vdW-DF2": -1.88, "vdW-DF2": -0.82}, "agreement": "The 3 functionals agree on the sign. They span 1.43 eV, or 64% of r²SCAN+rVV10's value.", "the_same_from_half_of_Al2Me6_eV": {"r²SCAN+rVV10": -1.69, "rev-vdW-DF2": -1.43, "vdW-DF2": -0.6}, "lower_product_from_another_start": {"about": "So in r²SCAN+rVV10 the whole adsorbate is at best metastable. The barrier to this wasn't calculated and may be high, and other products may lie lower.", "binding": "It is split into CH3Al (bonded to the surface's W) and 2 × CH3 (bonded to the surface's W). Within the adsorbate 2 Al–C bonds opened.", "energy_from_the_same_zero_eV": {"r²SCAN+rVV10": -3.79, "rev-vdW-DF2": -3.29, "vdW-DF2": -1.58}}, "log10_of_the_desorption_rate_per_s": {"about": "Only an estimate, which takes the binding energy for the barrier. Its prefactor of 1e16 per second is assumed, and could be off by two or three powers of ten. Each 0.1 eV of error in the energy is about another, and r²SCAN+rVV10 mostly binds too strongly, so the true rate is probably higher, and may lie outside the range. A reaction may come first.", "150 °C": {"r²SCAN+rVV10": -11, "range_over_the_functionals": [-11, 6]}, "300 °C": {"r²SCAN+rVV10": -4, "range_over_the_functionals": [-4, 9]}}, "in_r²SCAN+rVV10": {"geometry": {"about": "A bond here is a distance within 0.4 Å of the sum of two covalent radii, or 0.3 Å with H.", "binding": "Its Al is bonded to 3 W of the surface; 3 of its C are each bonded to 1 W of the surface; 1 of its H is bonded to 1 W of the surface.", "bonds_to_the_surface": {"adsorbate Al (which had bonds to 3 C) to surface W": {"ang": [2.69, 2.73, 2.73], "bond_index_ICOBI": [0.27, 0.27, 0.27]}, "adsorbate C (which had bonds to 1 Al and 3 H) to surface W": {"ang": [2.56, 2.64, 2.64], "bond_index_ICOBI": [0.23, 0.19, 0.19]}, "adsorbate H (which had bonds to 1 C) to surface W": {"ang": [2.18], "bond_index_ICOBI": [0.07]}}, "height_of_its_lowest_Al_over_the_outermost_W_ang": 2.18, "its_most_changed_bonds_free_and_adsorbed_ang": {"Al–C": [[1.953, 2.011], [1.953, 1.997], [1.953, 1.997]], "C–H": [[1.095, 1.126], [1.092, 1.117], [1.092, 1.117], [1.095, 1.093]]}, "angles_free_and_adsorbed_deg": {"at its bonded Al": [[120.0, 120.0, 120.0], [112.6, 112.7, 117.1]]}, "largest_move_in_the_slab_but_for_H_ang": {"W": 0.1}, "shortest_distance_to_its_periodic_images_ang": 6.17}, "parts_of_the_energy_eV": {"straining_the_slab": 0.23, "straining_the_adsorbate": 0.6, "between_its_periodic_images_without_the_slab": 0.0, "joining_the_two_in_those_shapes": -3.08}, "rVV10's_term_within_the_whole_eV": -0.59, "bader_charges_e": {"net_on_the_adsorbate's_atoms": 0.02, "at_its_closest_bonds_before_and_after": {"adsorbate Al (which had bonds to 3 C)": [2.35, 2.31], "adsorbate H (which had bonds to 1 C)": [-0.01, -0.03], "adsorbate C (which had bonds to 1 Al and 3 H)": [-0.75, -0.77], "surface W": [-0.06, -0.09]}}, "dipole_of_the_free_adsorbate_debye": 0.0, "work_function_clean_and_covered_eV": [4.99, 4.19], "d_band_centre_of_the_clean_site_from_the_fermi_level_eV": {"W": 0.0}, "other_relaxed_structures": [{"binding": "Its Al is bonded to 3 W of the surface; 3 of its C are each bonded to 1 W of the surface.", "closest_bonds": ["adsorbate Al (which had bonds to 3 C) to surface W, 2.64 Å", "adsorbate Al (which had bonds to 3 C) to surface W, 2.69 Å"], "energy_from_the_same_zero_eV": -2.21}, {"binding": "Its Al is bonded to 3 W of the surface; 2 of its C are each bonded to 1 W of the surface.", "closest_bonds": ["adsorbate Al (which had bonds to 3 C) to surface W, 2.74 Å", "adsorbate Al (which had bonds to 3 C) to surface W, 2.75 Å"], "energy_from_the_same_zero_eV": -2.21}, {"binding": "Its Al is bonded to 3 W of the surface; 2 of its C are each bonded to 1 W of the surface; 1 of its H is bonded to 1 W of the surface.", "closest_bonds": ["adsorbate Al (which had bonds to 3 C) to surface W, 2.71 Å", "adsorbate Al (which had bonds to 3 C) to surface W, 2.75 Å"], "energy_from_the_same_zero_eV": -2.2}], "structure": {"about": "In Å, from the slab's nearest atom, with z along the outward normal.", "cell_ang": [[10.951, 0.0, 0.0], [-3.65, 10.325, 0.0], [0.0, 0.0, 28.0]], "adsorbate": ["Al -1.38 0.98 2.09", "C -1.14 2.89 2.61", "H -0.30 2.90 3.31", "H -2.06 3.20 3.11", "H -0.90 3.76 1.94", "C 0.22 -0.15 2.54", "H 0.95 -0.67 1.85", "H -0.16 -0.98 3.14", "H 0.88 0.48 3.14", "C -3.10 0.11 2.60", "H -3.69 0.87 3.11", "H -3.84 -0.40 1.94", "H -2.83 -0.69 3.30"], "nearest_atoms_of_the_slab": ["W 0.00 0.00 0.00", "W -2.80 -0.01 -0.01", "W -0.93 2.65 -0.01", "W -5.53 0.02 -0.12", "W -1.86 5.21 -0.12", "W 0.88 -2.58 -0.12", "W 2.73 0.03 -0.12", "W 0.89 5.19 -0.12", "W -4.60 -2.57 -0.12", "W 1.82 2.62 -0.12", "W -1.86 -2.59 -0.12", "W -3.70 2.62 -0.12", "W 3.62 -2.56 -0.10"]}}, "as_the_other_functionals_relaxed_it": {"rev-vdW-DF2": {"lattice_longer_by_percent": 0.3, "binding": "Its Al is bonded to 3 W of the surface; 3 of its C are each bonded to 1 W of the surface.", "bond_from_its_Al_to_W_ang": 2.7}, "vdW-DF2": {"lattice_longer_by_percent": 2.7, "binding": "Its Al is bonded to 3 W of the surface; 2 of its C are each bonded to 1 W of the surface.", "bond_from_its_Al_to_W_ang": 2.81}}, "orbital_levels_from_the_vacuum_eV": {"about": "An empty level within 1.2 eV of the vacuum is left out.", "r²SCAN+rVV10": {"free_adsorbate": {"highest_filled": -6.51}}}, "runs_below": "They are those on the slab with its adsorbate, and any that ran out of memory. The references' had like inputs, and are left out with their warnings. The first steps were stopped after six on purpose, which the DFT code can call a failure.", "run_times": ["relaxations with a learned potential, and not DFT, 2 runs (77 atoms): 1 to 29 s each on one shared H100.", "anneals by molecular dynamics, and relaxations with a learned potential, and not DFT (77 atoms): 25 s on one shared H100.", "search for poses with the learned potential PET-MAD-S 1.6.0 and D3 (77 atoms): 796 s on 16 vCPUs (AMD EPYC).", "r²SCAN+rVV10 first steps from several poses in the DFT code, 4 runs (77 atoms): 337 to 1,492 s each on 8 vCPUs (AMD EPYC).", "r²SCAN+rVV10 relaxation, 3 runs (77 atoms): 584 to 1,495 s each on 8 vCPUs (AMD EPYC).", "run in the DFT code that needed more memory, 3 runs: 50 to 368 s each on 8 vCPUs (AMD EPYC).", "r²SCAN+rVV10 single point (77 atoms): 291 s on 16 vCPUs (AMD EPYC).", "r²SCAN+rVV10 single point, 4 runs (77 atoms): 273 to 484 s each on 8 vCPUs (AMD EPYC).", "rev-vdW-DF2 relaxation, 2 runs (77 atoms): 161 to 164 s each on 8 vCPUs (AMD EPYC).", "rev-vdW-DF2 single point, 2 runs (77 atoms): 81 to 84 s each on 8 vCPUs (AMD EPYC).", "vdW-DF2 relaxation, 2 runs (77 atoms): 377 to 974 s each on 8 vCPUs (AMD EPYC).", "vdW-DF2 single point, 2 runs (77 atoms): 72 to 74 s each on 16 vCPUs (AMD EPYC)."]}